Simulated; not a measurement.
{"formula": "Ba2BiAmO6", "space_group": "C2/m", "property": "magnetic ground state among collinear orders", "method": {"name": "r²SCAN", "program": "dft", "known_error": "On compounds of Ce, Yb and the actinides in our tests, it told rightly whether a magnet has a net moment or is an antiferromagnet in 29 of 41, and gave moments to 30 of 43 that have no magnetic order."}, "notes": ["The moments are spins alone, and a site's is that within a sphere whose radius is about 0.4 of its atom's shortest bond.", "A label such as O2 counts that element's sites, in the structure's order.", "The values with spin–orbit coupling rest on a further run, with no atom moved and the spins started along c. All the others leave it out.", "Nearly all the compounds of Am from which the hull is built are copies of like elements' compounds, so a missing competing phase is likelier than usual.", "A partly filled 5f shell has several states in r²SCAN, and a calculation can end in one that is up to 0.1 eV per atom above the lowest, with another gap and another ranking of the magnetic orders. An order of the 5f electrons can distort a crystal far more here than it really does: in our tests it strained a cubic one by 3.5%. In our tests against measurement, r²SCAN bound trivalent americium too weakly, by about 0.8 eV for each Am atom, and tetravalent by 0.4. So it can make americium divalent where it really isn't.", "The moments on americium are the spins alone, without the orbital moment. In trivalent americium, the usual kind, the orbital moment cancels the spin, so americium may really have no moment.", "The fillings of the 5f orbitals in these states weren't compared, so some of the difference between them may not be a coupling of the spins.", "r²SCAN puts the filled 5f levels of americium too high and the empty ones too low, so the real gap may be much wider than r²SCAN's, as it was by 1.5 to 2 eV in our tests of three dioxides."], "caution": "Some of these results are doubtful; see the notes after them.", "values": {"magnetic_order": "antiferromagnetic", "kind_of_order_is_decided_in_this_method": true, "net_moment_μB_per_formula_unit": 0.0, "site_moments_μB": {"Am": [4.21, -4.21], "O2": [0.07, -0.07], "O1": [0.07, -0.07]}, "with_spin_orbit": {"sizes_of_spin_moments_μB": {"Am": 3.98}}, "without_it_on_the_same_k_points": {"sizes_of_spin_moments_μB": {"Am": 4.21}}, "list_of_orders": [{"order": "the ground state's order (spins opposed in 1/3 of the Am–Am pairs at 6.16 Å)", "energy_meV_per_magnetic_atom": -65}, {"order": "spins opposed in all of the Am–Am pairs at 6.16 Å", "energy_meV_per_magnetic_atom": -60}, {"order": "spins opposed in 2/3 of the Am–Am pairs at 6.16 Å", "energy_meV_per_magnetic_atom": -29}, {"order": "parallel spins", "energy_meV_per_magnetic_atom": 0}]}, "structure": {"cell": {"a": 10.697, "b": 6.17, "c": 6.234, "beta": 125.48}, "sites": [["Ba", "4i", 0.2498, 0, 0.7423], ["Bi", "2a", 0, 0, 0], ["Am", "2d", 0, 0.5, 0.5], ["O", "4i", 0.2593, 0, 0.1848], ["O", "8j", 0.0418, 0.2573, 0.3011]], "relaxed_in": "r²SCAN", "starting_structure": "a guess, made by putting other elements into another crystal's structure, with its cell estimated from like compounds, by learned potentials and a fit to DFT's volumes"}, "ground_state": {"method": "r²SCAN", "program": "dft", "energy_above_hull_meV_per_atom": 0}, "notes_on_the_results": {"notes": ["By their coarse meshes of k-points, the list's energies can be several meV off.", "The crystal's relaxation began in space group R-3 with 10 atoms in the primitive cell, and didn't keep that symmetry.", "Spins are opposed in 2/5 of the Am–Am pairs at 6.18 Å and in all at 6.23 Å. The spins form alternating (001) layers, 5.1 Å apart. With its spins parallel, the net moment is 4.00 μB per formula unit, which counts the spin outside the spheres too.", "This is the lowest state found from four collinear starts. The list's distances and energies, per Am, are from rougher runs with fewer k-points, on the structure to which parallel spins first relaxed. With the two compared states relaxed and with the full k-points, this state lies 73 meV per Am below parallel spins.", "Parallel spins gain 13.7 meV per Am by a distortion that changes the crystal's symmetry, to which an opposed order led, and the comparison allows for that. Much of that gain may come from another filling of the f orbitals, and not from the atoms' moves."]}}